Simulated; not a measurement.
{"formula": "Cu2MnTe2", "space_group": "F-43m", "property": "lattice thermal conductivity", "of": {"temperature_K": 300}, "method": {"name": "the phonons' Boltzmann equation with three-phonon, four-phonon and isotope scattering but none by spins, and wave-like tunnelling between branches, on forces from r²SCAN", "program": "The DFT code, phono3py 4.13 and FourPhonon 1.3, with our own scripts for the force constants", "known_error": "In our tests near 300 K, some in PBEsol, crystals that were too anharmonic for this method or had imaginary modes came out at 0.3 to 4 times the measured value."}, "notes": ["The crystal is taken as perfectly ordered, and any mixing of its elements on one kind of site, as in a solid solution, would usually lower the conductivity, and greatly if their masses differ widely.", "An element's sites are numbered in the order in which the structure lists them.", "Wavevectors q are in the reciprocal axes of the conventional cell.", "The values leave out spin–orbit coupling.", "The remaining notes are on the crystal's structure and ground state.", "With spin–orbit coupling a gap in r²SCAN is usually too narrow, so it needn't be nearer the real one than the gap without.", "r²SCAN can choose the wrong magnetic order, or give one to a crystal that really has none."], "caution": "Some of these results are doubtful; see the notes after them.", "values": {"conductivity_W_per_m_K": null}, "structure": {"cell": {"a": 12.035}, "sites": [["Cu", "4a", 0, 0, 0], ["Cu", "4c", 0.25, 0.25, 0.25], ["Cu", "24f", 0.2484, 0, 0], ["Mn", "16e", 0.6259, 0.6259, 0.6259], ["Te", "16e", 0.3729, 0.3729, 0.3729], ["Te", "16e", 0.8711, 0.8711, 0.8711]], "relaxed_in": "r²SCAN", "starting_structure": "a calculated one from the Materials Project"}, "ground_state": {"method": "r²SCAN", "program": "dft", "energy_above_hull_meV_per_atom": 39, "magnetic_order": "antiferromagnetic"}, "notes_on_the_results": {"notes": ["The conductivity isn't settled, since at 300 K the calculated widths of its phonons are on average 15.8% of their frequencies, counting none as over 100%, and we trust this perturbation theory only up to 8%. Without four-phonon scattering, whose calculated rates are unsure once they are so high, the mean width would be 9.7%. The fitted force constants give no imaginary phonon.", "The solution itself came to 0.48 W/(m K), as a mean over directions. That and the figures below may be far off, and count as no values. In our tests, crystals that were too anharmonic mostly came out at 0.4 to 0.9 times their measured conductivities, but CuI at 4 times. The force constants were fitted to the forces in 26 randomly displaced supercells, with Born charges found by perturbation theory with PBEsol+U, on the crystal as relaxed in that, with a U of 3.9 eV on Mn.", "The forces are those of the antiferromagnetic state that was calculated, at 0 K. Its spins then have less symmetry than the crystal, so the fit averages the force constants over their domains, and misses the harmonic forces by 2.3%. Heat that the spins carry is left out, and so is their scattering of phonons. That scattering would lower the lattice's part, above all where the spins are disordered. In our test at 300 K, MnF₂, MnO and MnTe, and NiO and Fe₂O₃ with a U, came out at 0.7 to 1.4 times their measured conductivities, but Cr₂O₃ at 3.4 times.", "The heat capacity is 1.84 MJ/(m³ K). In displacements as large as classical thermal motion's, the cubic forces are 25% of the harmonic ones. The strongest bonds set that figure, which says little of a loosely held atom. Over all the modes, most of which carry little heat, the phonons' widths are on average 15.8% of their frequencies, and would be 9.7% without four-phonon scattering. Four-phonon collisions make 33% of the scattering of those that carry the heat.", "Half of the heat is carried by phonons below 47 cm⁻¹, and nine tenths below 81, in a spectrum that reaches 199. Half is carried by free paths of over 2.1 nm, in modes that hold 0.92% of the heat capacity. Half is carried by phonons that are faster than 1.5 km/s, and half by those that live longer than 1.3 ps. These medians follow whichever modes still carry the heat, so more scattering can raise them.", "By frequency, in steps of 20 cm⁻¹ from zero, the shares of the heat are 33, 12, 22, 23, 3, 1 and 4%, with 3% above 140. By branch, counted from the lowest at each wavevector, the first 6 carry 25, 17, 0, 1, 5 and 2%, and the other 54 together 49%.", "These are the 8 modes with the largest shares of the heat on this mesh of 343 wavevectors, each with its number of equivalent wavevectors, its frequency, speed and lifetime, and their joint share: branch 1 at q = (1/7, 1/7, 1/7), ×8, 11 cm⁻¹, 1.5 km/s, 16 ps, 7.9%; branch 2 at q = (1/7, 1/7, 1/7), ×8, 11 cm⁻¹, 1.5 km/s, 16 ps, 7.9%; branch 1 at q = (2/7, 0, 0), ×6, 18 cm⁻¹, 2.1 km/s, 11 ps, 7.4%; branch 2 at q = (2/7, 0, 0), ×6, 18 cm⁻¹, 2.1 km/s, 11 ps, 7.4%; branch 1 at q = (3/7, 1/7, 1/7), ×24, 22 cm⁻¹, 1.9 km/s, 2.7 ps, 4.5%; branch 12 at q = (3/7, 3/7, 1/7), ×24, 65 cm⁻¹, 2.7 km/s, 1.2 ps, 3.4%; branch 12 at q = (4/7, 2/7, 0), ×24, 63 cm⁻¹, 2.6 km/s, 1.1 ps, 3.1%; branch 1 at q = (2/7, 2/7, 0), ×12, 13 cm⁻¹, 1.2 km/s, 6.3 ps, 2.2%. The modes nearest Γ also stand for the longer waves that the mesh misses, so their shares, and those of the lowest frequencies, depend on the mesh. The four-phonon rates are sampled at random, so the lifetime and share of a mode that is scattered mostly that way can be far off.", "It would be 43% higher without four-phonon scattering, the same with one isotope of each element, and 1% higher by relaxation times. Tunnelling between modes gives 61% of it, or 0.29 W/(m K), which is left out of the shares of the heat above. Our own correction for the longest sound waves, which phono3py's mesh samples poorly, gives 5% of the conductivity. In grains of 100 nm, whose walls scatter every phonon, it is 0.46 W/(m K), or 96% as much. That includes 0.29 W/(m K) of tunnelling, which was calculated again with the walls' scattering added to the modes' widths. Of the heat in those grains, tunnelling aside, half is carried below 49 cm⁻¹ and nine tenths below 89, and the lowest three branches carry 38%. Tunnelling isn't calculated again for the mean values without four-phonon scattering and with one isotope of each element, but is held at 0.29 W/(m K).", "By the fitted force constants, the lowest optical mode at Γ is 31 cm⁻¹, with 43% of its kinetic energy on Te (25% on Te2 and 18% on Te1), 41% on Cu (41% on Cu3) and 16% on Mn; and the lowest mode of the waves that double the cell, at L, is 26 cm⁻¹, moving the atoms mostly across the wavevector, with 48% of its kinetic energy on Te (39% on Te2) and 42% on Cu (26% on Cu1 and 15% on Cu3). Under 40 cm⁻¹ the fit can be off by tens of cm⁻¹, and can hide a weak instability. A mode can be low because its atoms are heavy, so these shares needn't show which atom is held most loosely.", "At 300 K its phonons are strongly damped. Heat then also shifts their frequencies, which is left out, and can change the value by a third or more.", "A separate calculation of its harmonic spectrum, by frozen waves, found no imaginary mode at its own wavevectors.", "The remaining notes are on the crystal's structure and ground state.", "In its magnetic order, a distortion strains the crystal by up to 0.3% and shifts atoms by up to 0.01 Å, which is averaged out in the structure that is given.", "The ground state's band edges weren't searched for again with spin–orbit coupling, so its gap with that may be too wide.", "Without a U, the gap in r²SCAN of a compound with moments on an open d shell can be several times too narrow."]}, "run_times": {"this_property": ["Drawing of randomly displaced supercells: 3 s on 4 vCPUs (AMD EPYC).", "r²SCAN single point, 30 runs (spin-polarised): from 1.8 min (160 atoms, 2 k-points) to 8.4 min (200 atoms, 2×2×2 k-mesh) on 16 vCPUs, summing to 83 min.", "PBEsol+U single point (40 atoms, 16 k-points, spin-polarised): 76 s on 4 vCPUs (AMD EPYC).", "PBEsol+U single point, 2 runs (40 atoms, spin-polarised): 79 s (60 k-points) and 82 s (64 k-points) on 16 vCPUs (AMD EPYC).", "PBEsol+U relaxation (40 atoms, 32 k-points, spin-polarised, 4 steps): 78 s on 16 vCPUs (AMD EPYC).", "PBEsol+U single point with band energies, 2 runs (40 atoms, 60 k-points, spin-polarised): 79 s (bands at 4 k-points) and 3.6 min (bands at 58 k-points) on 16 vCPUs (AMD EPYC).", "PBEsol+U DFPT permittivity and Born charges with their ground state (40 atoms, 60 k-points, spin-polarised): 3.4 h on 32 vCPUs (Intel Xeon).", "phono3py and FourPhonon, phonon Boltzmann transport with three-phonon scattering and randomly sampled four-phonon processes, after a fit of force constants to given forces (20 atoms, 343 three-phonon q-points): 59 s on 16 vCPUs (AMD EPYC).", "Together these used 132 vCPU-hours."]}}